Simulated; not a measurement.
{"formula": "BiRhSe", "space_group": "P2_13", "property": "second-order optical susceptibility", "method": {"name": "r²SCAN perturbation theory to third order, for the electrons at low frequency with the ions held", "program": "The DFT code, with our own scripts for the figures over directions", "known_error": "In our tests on CdTe, ZnGeP₂, GaAs and ZnO, whose gaps in r²SCAN are under 1.5 eV, the largest entries were 1.2, 1.2, 1.35 and 3.2 times those measured with infrared light (ZnO's by Zu et al., arXiv:2304.14532), and a smaller entry was far rougher."}, "notes": ["The response has local fields but no excitons, and keeps r²SCAN's own gap, which is about 0.6 eV on its k-mesh, though a mesh can miss the band edges.", "d is half of χ⁽²⁾, in Voigt's notation with x, y and z along a, b and c. Symmetry, and Kleinman's at low frequency, gives the entries that aren't listed, and all change sign in the inverted crystal.", "A powder's d is Kurtz and Perry's root mean square over orientations, which ignores phase matching. The largest d is a size, without its sign.", "A direction in square brackets is a lattice vector's.", "If spin–orbit coupling, which this response leaves out, makes the real gap narrower than r²SCAN's is without it, the electrons' response is probably larger, and if it closes or inverts the gap these values don't hold.", "The tests that give the known error had no compound of Bi.", "The remaining notes are on the crystal's structure and ground state.", "Without spin–orbit coupling, the gap in r²SCAN of a compound of Pb, Bi or Po can be far wider than the real one, as it is in PbTe and Bi₂Te₃.", "With spin–orbit coupling a gap in r²SCAN is usually too narrow, so it needn't be nearer the real one than the gap without."], "structure": {"cell": {"a": 6.34}, "sites": [["Bi", "4a", 0.371, 0.371, 0.371], ["Rh", "4a", 0.0125, 0.0125, 0.0125], ["Se", "4a", 0.622, 0.622, 0.622]], "relaxed_in": "r²SCAN", "starting_structure": "a calculated one from the Materials Project"}, "values": {"powder_d_pm_per_V": 182, "largest_d_with_pump_and_harmonic_polarised_alike_pm_per_V": 249, "light_polarised_for_that_d": "along [111]", "d_pm_per_V": {"d14": -216}, "refractive_index": 5.202, "miller_ratio_pm_per_V": 0.01}, "ground_state": {"method": "r²SCAN", "program": "dft", "energy_above_hull_meV_per_atom": 0, "magnetic_order": "none"}, "notes_on_the_results": {"notes": ["Miller's ratio is the powder's d over the cube of the mean linear susceptibility. The run bounds its own numerical error at 1.39 pm/V in an entry of d."]}, "run_times": {"this_property": ["r²SCAN DFPT Raman tensors and χ⁽²⁾ with their ground state (12 atoms, 4×4×4 k-mesh, 7×7×7 k-mesh for the density and further k-points of its own for the field's response): 4.7 min on 16 vCPUs (AMD EPYC)."]}}